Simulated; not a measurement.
{"formula": "Y2Sc5Ni2", "space_group": "Cmce", "property": "electric field gradients and quadrupole couplings", "method": {"name": "r²SCAN", "program": "our DFT code", "known_error": "In our tests on 74 crystals, none a known magnet or with a U, 83 quadrupole couplings lay typically 10% from the measured ones, but small ones can be far off, and in four salts with nearly degenerate d orbitals Fe's Mössbauer splittings were mostly 1.6 to 3 times too large."}, "notes": ["The gradients are for atoms at rest. Vzz is the tensor's principal value of largest size. A coupling is the size of eQVzz/h, for the isotope's tabulated quadrupole moment Q (Stone, IAEA, INDC(NDS)-0833, 2021). A site's number counts its element's sites in the structure's order.", "The gradient at Ni is less sure than the known error says. In our repeats of gradients over 0.3 × 10²¹ V/m² that passed our other checks, our DFT code's and VASP's sizes differed by over a quarter at 17 of 48 sites of Ni and 12 of 44 of Ir, against 4% of all others.", "The gradients are those of the magnetic state, whose order, uneven filling of the orbitals or slight distortion can give a site a gradient or an asymmetry that the structure's symmetry forbids. Where it makes a site's atoms differ, the largest is given. An NQR line leaves out the hyperfine field of that order, which would split it."], "caution": "Some of these results are doubtful; see the notes after them.", "structure": {"cell": {"a": 19.467, "b": 6.526, "c": 6.505}, "sites": [["Y", "8d", 0.228, 0, 0], ["Sc", "4a", 0, 0, 0], ["Sc", "16g", 0.1049, 0.1743, 0.3274], ["Ni", "8f", 0, 0.125, 0.6249]], "relaxed_in": "r²SCAN", "starting_structure": "a calculated one from the Alexandria database"}, "values": {"sites": {"Y": {"Vzz_1e21_V_per_m2": -6.32, "asymmetry": 0.1}, "Sc1": {"Vzz_1e21_V_per_m2": 1.26, "asymmetry": 0.07, "Vzz_axis": "along a", "isotope": "45Sc", "quadrupole_coupling_size_MHz": 6.68, "highest_NQR_line_MHz": 1.43}, "Sc2": {"Vzz_1e21_V_per_m2": 1.2, "asymmetry": 0.36, "Vzz_axis": "at 89° to its shortest bond (to Ni)", "isotope": "45Sc", "quadrupole_coupling_size_MHz": 6.39, "highest_NQR_line_MHz": 1.35}, "Ni": {"Vzz_1e21_V_per_m2": 4.71, "asymmetry": 0.48, "isotope": "61Ni", "quadrupole_coupling_size_MHz": 18.4, "highest_NQR_line_MHz": 9.58}}}, "ground_state": {"method": "r²SCAN", "program": "our DFT code", "energy_above_hull_meV_per_atom": 75, "magnetic_order": "ferromagnetic", "kind_of_order_is_decided_in_this_method": false}, "notes_on_the_results": {"notes": ["At Y and Ni, a coarser mesh of k-points may change the gradient by up to a quarter, or by 0.04 × 10²¹ V/m² where it is small.", "The remaining notes are on the crystal's structure and ground state.", "The magnetic order is undecided, since the lowest states are too close to rank with confidence. DFT often gives a metal weak moments that the real one lacks, so this one's may not be real."]}, "run_times": {"this_property": ["Our DFT code, r²SCAN single point with electric field gradients, 2 runs (18 atoms, spin-polarised): 2.9 min (216 k-points) and 4.4 min (480 k-points) on 16 vCPUs (Intel Xeon)."]}}